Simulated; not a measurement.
{"formula": "Hf2PdZn", "space_group": "P4/mmm", "property": "plasma frequency and Fermi velocity", "method": {"name": "r²SCAN", "program": "The DFT code and BoltzTraP2 26.3.1", "known_error": "In our tests on 28 metals, its plasma frequencies missed the measured ones by 13% in the median and were mostly too high, most of all in the magnets Fe and FeSn, at 1.7 and 2.6 times the measured."}, "notes": ["BoltzTraP2 interpolated the bands from 605 irreducible k-points. The sums over the Fermi surface are at 300 K, without spin–orbit coupling. The plasma frequency is Drude's, unscreened. All electrons are taken to have one mean free path λ, which isn't calculated. Correlations that make electrons heavier are left out."], "structure": {"cell": {"a": 3.351, "c": 6.366}, "sites": [["Hf", "2g", 0, 0, 0.2513], ["Pd", "1c", 0.5, 0.5, 0], ["Zn", "1d", 0.5, 0.5, 0.5]], "relaxed_in": "r²SCAN", "starting_structure": "a calculated one from the Alexandria database"}, "values": {"plasma_frequency_eV": 4.43, "rms_fermi_velocity_1e5_m_per_s": 4.18, "resistivity_times_mean_free_path_1e-16_ohm_m2": 11.1, "lowest_plasma_frequency_eV": 4.32, "highest_plasma_frequency_eV": 4.63, "resistivity_times_mean_free_path_along_best_axis_1e-16_ohm_m2": 10.0, "resistivity_times_mean_free_path_along_worst_axis_1e-16_ohm_m2": 11.7}, "ground_state": {"method": "r²SCAN", "program": "dft", "energy_above_hull_meV_per_atom": 72, "magnetic_order": "none"}, "notes_on_the_results": {"notes": ["The plasma frequency is 4.32 eV in the ab plane and 4.63 along c, with a root mean square of 4.43. On their own k-mesh, these sums have 0.77 states per eV and atom at the Fermi level.", "The resistivity times λ is 11.7 × 10⁻¹⁶ Ω m² in the ab plane and 10.0 along c, with a harmonic mean of 11.1."]}, "run_times": {"this_property": ["r²SCAN single point with band energies, 5 runs (4 atoms, 576 k-points): from 11 s (bands at 108 k-points) to 20 s (bands at 605 k-points) on 4 vCPUs (AMD EPYC), summing to 85 s.", "BoltzTraP2, band interpolation and Boltzmann transport, 3 runs (4 atoms, 4 bands): from 7 s (108 irreducible k-points) to 8 s (605 irreducible k-points) on 4 vCPUs (Intel Xeon), summing to 23 s.", "Together these used 7.2 vCPU-minutes."]}}